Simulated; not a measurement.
{"formula": "VMoGaC", "space_group": "P6_3mc", "property": "magnetic moments under pressure", "method": {"name": "r²SCAN, from cells of slightly less and more volume with the shape and atoms relaxed, at 0 K", "program": "dft", "known_error": "In our tests of r²SCAN on three strongly magnetic metals, the net moment's fall with pressure was within 12% of the measured one in two of them, but three times too small in YFe₂, and in 29 crystals whose d ln m/d ln V was 1 or more, another meta-GGA found no magnetic order in half, and typically differed by a factor of two in the rest."}, "caution": "The crystal's structure or ground state is in some doubt; see the notes after the results.", "values": {"log_moment_slope_with_log_volume": 6.95, "hydrostatic_bulk_modulus_GPa": 197}, "structure": {"cell": {"a": 2.991, "c": 12.904}, "sites": [["V", "2b", "1/3", "2/3", 0], ["Mo", "2b", "1/3", "2/3", 0.3243], ["Ga", "2b", "1/3", "2/3", 0.659], ["C", "2a", 0, 0, 0.4188]], "relaxed_in": "r²SCAN", "starting_structure": "a calculated one from the Open Quantum Materials Database"}, "ground_state": {"method": "r²SCAN", "program": "dft", "energy_above_hull_meV_per_atom": 32, "magnetic_order": "antiferromagnetic"}, "notes_on_the_results": {"notes": ["With 2% less and more volume (steps of 0.02 in ln V), and the shape and atoms relaxed, in the same magnetic order, the pressure changes by +4.13 and −3.74 GPa, which is a bulk modulus of 197 GPa. Each 1% of volume changes a by 0.35% and c by 0.30%.", "The integral of the spin density's size, which is 0.14 μB per atom, changes by −14.34% when squeezed and by +13.45% when stretched, so d ln m/d ln V is 6.95.", "The remaining notes are on the crystal's structure and ground state.", "DFT often gives a metal weak moments that the real one lacks, so this one's may not be real."]}, "run_times": {"this_property": ["r²SCAN relaxation in a fixed cell, 7 runs (8 atoms, 1,156 k-points, spin-polarised): from 20 s (2 steps) to 35 s (4 steps) on 16 vCPUs (AMD EPYC), summing to 3.0 min."]}}